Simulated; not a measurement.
{"step": "IrH(PF3)2* → Ir(PF3)2* + H*", "face": "IrSi(011)", "about": "Part of a network of reactions for the thermal atomic layer deposition of IrSi on itself. The slab was cut from the crystal at rev-vdW-DF2's lattice (a = 5.556, b = 3.295, c = 6.265 Å), and is 7.4 Å thick, with its lowest 50% of atoms held and Si outermost. In rev-vdW-DF2 it had the lowest surface energy, by only 1 to 3%, of 38 endings of 9 low-index faces that aren't polar, each in its smallest cell, at chemical potentials midway between those of the film's equilibria with its two neighbouring solids. In rev-vdW-DF2's tests of this slab with Cl, CO and an adatom, a finer k-mesh than the energies' moved an energy of adsorption by up to 0.03 eV (1.6%), and more held layers by 0.07 eV (4.1%), where the percentages are of those energies' mean size.", "method": "Plane-wave PAW DFT in our DFT code. rev-vdW-DF2 made the structures and vibrations, from starts that learned potentials proposed, and r²SCAN+rVV10, optB88-vdW and RPBE are single points on those structures. optB88-vdW is close kin to rev-vdW-DF2, so their agreement shows little, and RPBE has no dispersion, so it binds large fragments too weakly. A star marks what is adsorbed. Each fragment is alone in its cell on a clean face, where a film that grows is crowded and rough. Energies are electronic, with no zero-point energy unless they say so. The slab is Ir48Si48, with its lowest 48 atoms held, in a cell of 1.57 nm² by 25 Å, with a dipole correction. Its k-mesh is 2×2 shifted for structures and 2×2 shifted for energies, which are extrapolated from a Gaussian smearing of 0.2 eV. Each energy had a search for lower electronic states. rev-vdW-DF2's also tested for a magnet, and the other methods have spin only where it found one. Wavenumbers are with the slab held still, so by the reduced mass the stretch of a bond to one of its atoms is too low, by up to about half where that atom is much the lighter. Reactants and products are each at their lowest found, and apart, from runs that aren't among those timed here. Atoms count as bonded within 1.22 times the sum of their covalent radii plus 0.1 Å, and hollows of different stacking aren't told apart.", "search": "The learned potential PET-MAD began 18 scans and 40 guesses with the bonds half made, and refined the lowest, which it also tried at 24 other places. Another learned potential climbed from 32 copies of the lowest tops. DFT tried 4 of the lowest paths, and a lower one may exist. Moves between sites and conformers are taken to be faster than the step. One calculator jumped between all these structures, which is the likely cause of any warning on its trajectory's energy.", "known_errors": ["Against 15 barriers of small molecules on Ru, Rh, Ir and NiAl, derived from measurements (three are those of functionals that match molecular beams, one of them RPBE), the mean absolute error was 0.41 eV (46% of the mean size) in rev-vdW-DF2, 0.50 (55%) in r²SCAN+rVV10, 0.35 (39%) in optB88-vdW and 0.16 (18%) in RPBE. On average rev-vdW-DF2 put the 7 from the gas 0.56 eV (77%) too low, the 5 splittings on the surface 0.29 eV (31%) too low and the 3 recombinations 0.28 eV (22%) too high. In rev-vdW-DF2, 29 differences between them of over 0.2 eV (0.87 on average) were 58% off, and 86% had the right sign. So rev-vdW-DF2 missed our pass mark (0.2 eV and 25%, with differences under 50% off and 85% right in sign). RPBE met it. Trends between faces are barely tested. No measured case had a halogen, a precursor or a large ligand, or was on Mo or a silicide.", "In all 26 whole reactions that were checked against tabulated enthalpies (of metal halides, carbonyls and RuO₄), all four methods put the way from the gaseous precursor to the film too far uphill, by a mean 1.6 to 1.9 eV a molecule (47% to 57% of the mean size). Their spread doesn't show this error, and how it's shared among the steps is unknown.", "A random 162 steps were searched again on PET-MAD alone, about three times as hard and from another seed. In rev-vdW-DF2 its top was over 0.1 eV lower (about 14% of a typical barrier) in 24, and that much higher in 11. Only 10 of the lower ones were converged saddles that lead to the products, and those were at most 0.5 eV lower.", "As a test of the program alone, VASP made r²SCAN+rVV10 single points on the same structures for 1099 steps of smaller fragments without spin. Its barriers differed from our DFT code's by a mean 0.004 eV (0.6% of their mean size), and by at most 0.03."], "outcome": "The top is a saddle that was converged on DFT's forces, with a negative curvature along its mode. DFT relaxations from its two sides gave the structures before and after it. Those could stop at 0.05 eV/Å, so either may be a shelf and no true minimum.", "top_above_the_reactants_eV": {"rev-vdW-DF2": 0.42, "r²SCAN+rVV10": 0.54, "optB88-vdW": 0.42, "RPBE": 0.44, "range": "0.12 eV, 26% of their mean size (0.12 eV without RPBE)"}, "reaction_energy_eV": {"rev-vdW-DF2": -0.13, "r²SCAN+rVV10": -0.07, "optB88-vdW": -0.13, "RPBE": 0.2, "range": "0.33 eV, 249% of their mean size (0.06 eV without RPBE)", "signs": "differ, but only by RPBE's"}, "rates": {"about": "By transition-state theory, at kT/h over the highest in free energy of the top and the two sides, with no tunnelling, diffusion or count of equivalent paths. Where two fragments meet, a constant is per site, and is to be multiplied by both coverages. The adsorbate's atoms vibrate harmonically on a rigid slab, with imaginary modes and those under 50 cm⁻¹ raised to that, which understates the entropy of what is loosely bound.", "°C": [200, 300, 400], "forward": {"rev-vdW-DF2_zero_point_change_to_the_top_eV": -0.04, "rev-vdW-DF2_prefactor_over_the_top_at_300_°C_per_s": "8.8e+12", "log10_rate_constant_per_s": {"rev-vdW-DF2": [8.7, 9.5, 10.1], "r²SCAN+rVV10": [7.5, 8.5, 9.2], "optB88-vdW": [8.8, 9.6, 10.1], "RPBE": [8.6, 9.4, 10.0], "range": [1.3, 1.1, 0.9], "range_without_RPBE": [1.3, 1.1, 0.9]}}, "backward": {"rev-vdW-DF2_zero_point_change_to_the_top_eV": -0.04, "rev-vdW-DF2_prefactor_over_the_top_at_300_°C_per_s": "9.4e+12", "log10_rate_constant_per_s": {"rev-vdW-DF2": [7.4, 8.4, 9.1], "r²SCAN+rVV10": [6.9, 8.0, 8.7], "optB88-vdW": [7.5, 8.5, 9.2], "RPBE": [10.8, 11.2, 11.5], "range": [3.9, 3.2, 2.8], "range_without_RPBE": [0.6, 0.5, 0.5]}}}, "in_rev-vdW-DF2": {"apart": {"IrH(PF3)2*": "Ir to 2 Ir and 2 Si; H to 1 Si", "Ir(PF3)2*": "Ir to 4 Ir and 2 Si", "H*": "H to 1 Ir"}, "along_the_path": {"before": {"eV_against_the_top_on_the_structures_mesh": -0.05, "parting_Ir1–H10_Å": 1.89, "bonded": "Ir to 2 Ir and 2 Si; H to 1 Ir"}, "top": {"eV_against_the_top_on_the_structures_mesh": 0.0, "parting_Ir1–H10_Å": 2.29, "bonded": "Ir to 2 Ir and 2 Si; H to 1 Ir"}, "after": {"eV_against_the_top_on_the_structures_mesh": -0.15, "parting_Ir1–H10_Å": 3.0, "bonded": "Ir to 2 Ir and 2 Si; H to 2 Ir"}}, "at_the_top": {"bonds_to_the_slab_Å": {"Ir1–Si(s)": [2.37, 2.38], "Ir1–Ir(s)": [2.77, 2.79], "H10–Ir(s)": [1.63]}, "own_bonds_Å": {"Ir1–P3": 2.17, "F2–P3": 1.57, "P3–F4": 1.57, "P3–F5": 1.57, "Ir1–P7": 2.2, "F6–P7": 1.57, "P7–F8": 1.58, "P7–F9": 1.58}, "bader_charge_e": -0.53, "bader_charges_e": {"Ir1": -0.64, "F2": -0.79, "P3": 2.49, "F4": -0.8, "F5": -0.8, "F6": -0.79, "P7": 2.44, "F8": -0.79, "F9": -0.8}, "work_function_eV": {"clean": 4.95, "with_it": 5.12}, "d_band_centre_of_the_bonded_atoms_when_clean_eV": -2.11, "largest_move_of_a_slab_atom_Å": 0.32, "wavenumbers_cm-1": "384i 10 18 33 37 39 72 77 124 130 183 208 217 227 259 273 347 353 360 365 403 497 512 807 824 831 833 838 869 1944", "structure_Å": "Ir1 0.00 0.00 1.60; F2 1.30 -1.14 4.36; P3 1.40 -1.15 2.79; F4 1.48 -2.71 2.59; F5 2.94 -0.85 2.68; F6 -1.31 0.18 4.59; P7 -1.15 0.94 3.23; F8 -0.68 2.33 3.81; F9 -2.67 1.31 3.00; H10 -1.59 1.33 0.63; Ir(s) -1.00 0.92 -0.83; Ir(s) 1.01 -1.07 -0.74; Si(s) -1.26 -1.46 0.23; Si(s) 1.37 1.29 0.16"}}, "run_times": ["a search for a fragment's poses with the learned potential PET-MAD (106 atoms): 1,420 s on 16 vCPUs (Intel Xeon).", "a search for a step's saddles with the learned potential PET-MAD (106 atoms): 2,788 s on 16 vCPUs (Intel Xeon).", "rev-vdW-DF2 search for a saddle and its ends in our DFT code, with the learned potential PET-MAD choosing the steps, 2 runs (106 atoms): 493 to 987 s each on 16 vCPUs (AMD EPYC).", "rev-vdW-DF2 relaxation of a slab in our DFT code (96 atoms): 55 s on 16 vCPUs (AMD EPYC).", "rev-vdW-DF2 single point on a slab in our DFT code, with a search for lower electronic states, 3 runs (96 to 106 atoms): 29 to 270 s each on 16 vCPUs (AMD EPYC).", "r²SCAN+rVV10 single point on a slab in our DFT code, with a search for lower electronic states, 2 runs (96 to 106 atoms): 116 to 237 s each on 16 vCPUs (AMD EPYC, Intel Xeon).", "optB88-vdW single point on a slab in our DFT code, with a search for lower electronic states, 2 runs (96 to 106 atoms): 31 to 45 s each on 16 vCPUs (AMD EPYC).", "RPBE single point on a slab in our DFT code, with a search for lower electronic states, 2 runs (96 to 106 atoms): 21 to 31 s each on 16 vCPUs (AMD EPYC).", "searches for saddles and their ends with a learned potential, and not DFT (106 atoms): 8 s on one shared H100.", "rev-vdW-DF2 force constants of an adsorbate by finite differences in our DFT code, 2 runs (106 atoms): 567 to 568 s each on 16 vCPUs (AMD EPYC)."]}